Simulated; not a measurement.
{"formula": "Ir2HfAl", "space_group": "P4/mmm", "property": "Mössbauer parameters", "of": {"nucleus": "193Ir"}, "method": {"name": "r²SCAN", "program": "dft", "known_error": "These runs use's own PAW data, which differ from the ground state's."}, "notes": ["Spin–orbit coupling is left out, which can move the gradients at and beside Ir and Hf. In our tests it moved some heavy elements' by next to nothing, and Bi's in Bi₂Se₃ by over half."], "caution": "The crystal's structure or ground state is in some doubt; see the notes after the results.", "structure": {"cell": {"a": 4.211, "c": 3.508}, "sites": [["Ir", "2e", 0, 0.5, 0.5], ["Hf", "1a", 0, 0, 0], ["Al", "1c", 0.5, 0.5, 0]], "relaxed_in": "r²SCAN", "starting_structure": "a calculated one from the Alexandria database"}, "values": {"sites": {"Ir": {"isomer_shift_mm_per_s": 0.5, "quadrupole_splitting_mm_per_s": 2.34, "Vzz_1e21_V_per_m2": 14.2, "asymmetry": 0.65, "Vzz_axis": "along c"}}}, "ground_state": {"method": "r²SCAN", "program": "dft", "energy_above_hull_meV_per_atom": 52, "magnetic_order": "none"}, "notes_on_the_results": {"notes": ["The parameters are for atoms at rest. Velocities are for the γ ray of 73 keV. The splitting has the sign of eQVzz, for the ground level's tabulated quadrupole moment Q of +751 mb (Stone, IAEA, INDC(NDS)-0833, 2021).", "By Löwdin's projections in the DFT code, Ir's d orbitals hold 8.04 electrons, and dxy + dx²−y² − (dxz + dyz)/2 − dz² is −0.11, with z along the axis of Vzz. These counts move charge from anions to cations, so they compare only between sites with like neighbours, and to about 0.03 electron. A positive imbalance makes Vzz more positive, but uneven p orbitals, which aren't counted, often outweigh it.", "The isomer shift is against Ir metal, from the density at the nucleus by a straight line that is fitted to the measured shifts of 7 sites. So few sites make the known error itself unsure, and five of them are complex ions, which we calculated in salts of our own choice.", "The remaining notes are on the crystal's structure and ground state.", "The crystal lies 52 meV per atom above another structure of this formula, one from OQMD in space group I4/mmm."]}, "run_times": {"this_property": ["r²SCAN single point with electric field gradients (4 atoms, 15,884 k-points): 2.0 min on 4 vCPUs (Intel Xeon).", "r²SCAN single point with electric field gradients on a coarser k-mesh as a check (4 atoms, 6,300 k-points): 23 s on 4 vCPUs (Intel Xeon).", "r²SCAN single point (4 atoms, 3,146 k-points): 29 s on 4 vCPUs (Intel Xeon).", "Together these used 11 vCPU-minutes."]}}